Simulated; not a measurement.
{"material": "amorphous Al₂Sr₂O₅ on SiGe", "family": "amorphous insulators on silicon, germanium and other cubic channels", "design": {"channel": "SiGe", "host": "Sr", "guest": "Al", "share": 0.5, "nitrogen": 0}, "what": "one cell of amorphous Al₂Sr₂O₅", "formula": "Al24Sr24O60", "method": "Quenched from the melt with the learned potential PET-MAD, which also gave the vibrations, and relaxed with its cell in r²SCAN (our DFT code). The gap with vibrations is from one snapshot, so its difference from the gap at rest is noisy. A gap is at Γ. It passes over one filled level for every 20 anions, and up to as many empty ones that are spread over fewer than ten atoms. Our DFT code is version 0.2.0, and VASP is version 6.6.1, in our patched build r10. PET-MAD gives forces in two ways, as the gradient of its energy and by a quicker direct prediction, which needn't agree with it. This cell was quenched with the gradient, and the glasses in the method's own check against measurements with the direct forces. The optical permittivity is from r²SCAN in VASP.", "check_against_measurements": {"summary": "This method failed its check, against internal photoemission from one group on 12 channels and photoemission from seven groups on silicon. Between channels, a change in the insulator's conduction edge over the channel's valence edge was 0.68 eV off (root mean square), where 0.5 was allowed and predicting no change gives 0.70. A change of insulator was 0.69 eV off for electrons, against 0.64, and 0.87 for holes, against 0.92. Without silica, both were about twice as far off as predicting no change. Against internal photoemission, the conduction edges of insulators other than silica lay 0.5 eV too low on silicon, on average, and 0.5 eV too high on germanium. Barriers for holes were 0.7 eV too high on average, and Al₂O₃'s and HfO₂'s on silicon 0.9 to 2.3 eV too high. Nine of the alloy channels weren't compared, SiGe among them. The channel's gap, which the barrier for electrons subtracts, is unchecked, as are the density, the permittivity and the bonds.", "properties": {}}, "caveats": ["By our own rule, a cell is partly crystallised if its cations' strongest Bragg peak is over half a perfect crystal's. Glassy ones have 0.15 to 0.4 of it, and some lie between.", "The hybrid's gaps of these glasses can miss those of real films by about 2 eV either way. Silica's is 9.9 eV against a measured 8.9 (Afanas'ev and Stesmans, 2000)."], "quench_ps": 13.8, "partly_crystallised": false, "density_g_cm3": 3.55, "optical_permittivity_zz": 2.768, "gap_ev": {"r2scan": 3.429, "hse06": 4.449, "dielectric_dependent_pbe0": 6.156, "dielectric_dependent_pbe0_with_vibrations": 5.861}, "cations": {"Al": {"anions_around": 4.0, "median_bond_angstrom": 1.766}, "Sr": {"anions_around": 5.667, "median_bond_angstrom": 2.541}}, "largest_force_left_ev_angstrom": 0.039, "structure_from_learned_potential": {"lattice_angstrom": [[12.067, 0.0, 0.0], [0.0, 12.067, 0.0], [0.0, 0.0, 12.067]], "sites_fractional": [["O", 0.7184, 0.7166, 0.6515], ["Al", 0.7469, 0.1306, 0.4054], ["O", 0.3315, 0.7617, 0.6183], ["O", 0.2729, 0.182, 0.5296], ["Al", 0.9183, 0.3505, 0.1412], ["Al", 0.6981, 0.9341, 0.2268], ["O", 0.1882, 0.3128, 0.7171], ["Sr", 0.3595, 0.2668, 0.1721], ["Al", 0.3514, 0.7947, 0.0076], ["O", 0.8605, 0.1784, 0.483], ["O", 0.6476, 0.1108, 0.5138], ["Sr", 0.5596, 0.3669, 0.3922], ["Al", 0.0163, 0.5606, 0.7778], ["Sr", 0.669, 0.2346, 0.1193], ["O", 0.858, 0.2575, 0.0471], ["O", 0.2359, 0.3306, 0.3384], ["Al", 0.1876, 0.7447, 0.2495], ["Al", 0.3508, 0.5357, 0.9481], ["O", 0.0148, 0.4292, 0.0688], ["O", 0.6825, 0.8366, 0.8646], ["O", 0.7191, 0.2464, 0.3192], ["O", 0.3945, 0.3923, 0.5142], ["O", 0.5571, 0.3339, 0.8427], ["O", 0.28, 0.7045, 0.359], ["O", 0.0217, 0.9457, 0.8106], ["Al", 0.0424, 0.3044, 0.708], ["Sr", 0.2764, 0.4946, 0.6465], ["Sr", 0.3604, 0.967, 0.6146], ["O", 0.0402, 0.0102, 0.443], ["O", 0.5688, 0.9646, 0.6948], ["O", 0.7788, 0.8141, 0.2022], ["O", 0.2791, 0.896, 0.9339], ["O", 0.6018, 0.686, 0.4063], ["Al", 0.8594, 0.3075, 0.552], ["Sr", 0.4151, 0.0283, 0.3265], ["Sr", 0.8676, 0.7905, 0.7963], ["Sr", 0.9397, 0.0348, 0.6174], ["O", 0.3991, 0.2143, 0.7392], ["O", 0.9137, 0.8347, 0.6045], ["O", 0.5292, 0.3752, 0.1926], ["Sr", 0.9259, 0.8774, 0.3342], ["O", 0.087, 0.6501, 0.2128], ["Al", 0.1597, 0.9719, 0.3723], ["Sr", 0.1325, 0.4641, 0.2421], ["O", 0.3491, 0.27, 0.9633], ["O", 0.1288, 0.1124, 0.9562], ["O", 0.9638, 0.3088, 0.2765], ["O", 0.5708, 0.883, 0.2824], ["Sr", 0.1588, 0.3372, 0.937], ["Al", 0.6141, 0.9791, 0.5583], ["O", 0.7097, 0.8855, 0.4915], ["Sr", 0.8493, 0.4403, 0.9251], ["Al", 0.7884, 0.779, 0.5473], ["Al", 0.5221, 0.9803, 0.0545], ["O", 0.5429, 0.0258, 0.9159], ["O", 0.952, 0.6098, 0.657], ["Al", 0.3332, 0.2839, 0.4384], ["Sr", 0.5535, 0.7235, 0.7504], ["O", 0.2223, 0.0709, 0.7323], ["Al", 0.5915, 0.4613, 0.8984], ["O", 0.0029, 0.319, 0.5716], ["O", 0.6555, 0.5561, 0.8136], ["Sr", 0.8937, 0.1058, 0.9245], ["Sr", 0.7657, 0.6201, 0.2955], ["O", 0.4109, 0.0553, 0.1139], ["O", 0.0005, 0.4143, 0.7946], ["O", 0.122, 0.7238, 0.5326], ["Sr", 0.199, 0.9874, 0.108], ["Al", 0.8279, 0.3458, 0.3274], ["O", 0.279, 0.772, 0.1347], ["O", 0.7546, 0.0586, 0.7944], ["Al", 0.5921, 0.8266, 0.4148], ["O", 0.3456, 0.6797, 0.9184], ["O", 0.6754, 0.4262, 0.0149], ["O", 0.7739, 0.0194, 0.3168], ["Al", 0.413, 0.3197, 0.843], ["Al", 0.643, 0.9707, 0.8252], ["Sr", 0.4554, 0.705, 0.2465], ["Al", 0.5776, 0.4811, 0.1099], ["Al", 0.2697, 0.2015, 0.6723], ["Al", 0.9845, 0.709, 0.5562], ["O", 0.5025, 0.9187, 0.4864], ["O", 0.1181, 0.8723, 0.2708], ["O", 0.2507, 0.4904, 0.0445], ["Sr", 0.1003, 0.6216, 0.0173], ["Al", 0.2543, 0.7669, 0.491], ["O", 0.4876, 0.8339, 0.0513], ["O", 0.8077, 0.411, 0.4553], ["Sr", 0.2041, 0.7835, 0.7763], ["O", 0.4898, 0.5174, 0.9938], ["O", 0.6545, 0.0092, 0.1107], ["O", 0.4379, 0.2196, 0.357], ["O", 0.2624, 0.9109, 0.4546], ["Al", 0.1044, 0.0656, 0.8204], ["Sr", 0.7634, 0.526, 0.6379], ["O", 0.3581, 0.4549, 0.824], ["O", 0.6095, 0.6068, 0.1695], ["O", 0.2164, 0.0759, 0.2886], ["Sr", 0.0837, 0.2085, 0.4065], ["O", 0.9383, 0.6216, 0.8879], ["O", 0.809, 0.4313, 0.2098], ["Sr", 0.6298, 0.2047, 0.7097], ["Sr", 0.3523, 0.0825, 0.9019], ["Sr", 0.6709, 0.747, 0.0403], ["O", 0.8734, 0.7005, 0.4532], ["O", 0.7794, 0.3269, 0.6696], ["O", 0.1526, 0.5972, 0.7946], ["O", 0.0104, 0.1718, 0.7651]]}, "structure_after_r2scan": {"lattice_angstrom": [[12.264, 0.414, 0.432], [0.414, 11.894, -0.156], [0.432, -0.156, 11.93]], "sites_fractional": [["O", 0.735, 0.7261, 0.6818], ["Al", 0.7261, 0.1148, 0.4303], ["O", 0.2653, 0.7168, 0.5784], ["O", 0.3084, 0.1781, 0.5085], ["Al", 0.9122, 0.3448, 0.1444], ["Al", 0.6805, 0.9056, 0.2772], ["O", 0.2033, 0.3246, 0.6808], ["Sr", 0.3745, 0.2729, 0.1473], ["Al", 0.3694, 0.803, 0.9948], ["O", 0.8111, 0.1663, 0.5341], ["O", 0.6026, 0.0994, 0.5165], ["Sr", 0.5563, 0.3858, 0.3636], ["Al", 0.0122, 0.5624, 0.7737], ["Sr", 0.6747, 0.1923, 0.1332], ["O", 0.849, 0.2629, 0.0438], ["O", 0.2376, 0.3419, 0.3301], ["Al", 0.1749, 0.7574, 0.2137], ["Al", 0.3394, 0.547, 0.9531], ["O", 0.0174, 0.4157, 0.0806], ["O", 0.6931, 0.8393, 0.8934], ["O", 0.7151, 0.2294, 0.3362], ["O", 0.394, 0.4034, 0.4939], ["O", 0.5629, 0.3441, 0.8546], ["O", 0.2518, 0.6677, 0.308], ["O", 0.1075, 0.946, 0.7525], ["Al", 0.0621, 0.3032, 0.6915], ["Sr", 0.2939, 0.5104, 0.642], ["Sr", 0.2637, 0.9564, 0.5842], ["O", 0.0975, 0.0197, 0.473], ["O", 0.5973, 0.0036, 0.739], ["O", 0.762, 0.7873, 0.2189], ["O", 0.3263, 0.9091, 0.908], ["O", 0.5977, 0.6565, 0.4809], ["Al", 0.8515, 0.3041, 0.5705], ["Sr", 0.4261, 0.0448, 0.3327], ["Sr", 0.8701, 0.7922, 0.7958], ["Sr", 0.9572, 0.037, 0.626], ["O", 0.4306, 0.2442, 0.7153], ["O", 0.907, 0.8443, 0.5966], ["O", 0.5536, 0.3562, 0.1586], ["Sr", 0.9344, 0.8326, 0.3118], ["O", 0.0594, 0.6866, 0.1898], ["Al", 0.1735, 0.9681, 0.3522], ["Sr", 0.1503, 0.4972, 0.2407], ["O", 0.3507, 0.2607, 0.9452], ["O", 0.131, 0.1079, 0.9501], ["O", 0.9477, 0.2732, 0.2714], ["O", 0.556, 0.8542, 0.3446], ["Sr", 0.1674, 0.3455, 0.9249], ["Al", 0.5828, 0.9808, 0.5951], ["O", 0.6752, 0.8758, 0.5248], ["Sr", 0.8335, 0.4118, 0.8889], ["Al", 0.7823, 0.7889, 0.5629], ["Al", 0.5318, 0.9775, 0.0734], ["O", 0.6003, 0.0522, 0.9643], ["O", 0.9856, 0.6206, 0.6464], ["Al", 0.3407, 0.2945, 0.419], ["Sr", 0.5553, 0.7657, 0.7732], ["O", 0.2704, 0.1001, 0.731], ["Al", 0.5718, 0.4869, 0.8897], ["O", 0.9947, 0.291, 0.5685], ["O", 0.5848, 0.5719, 0.7786], ["Sr", 0.9345, 0.1116, 0.9346], ["Sr", 0.7381, 0.6107, 0.3204], ["O", 0.4116, 0.0607, 0.1079], ["O", 0.0136, 0.4143, 0.7852], ["O", 0.0796, 0.7423, 0.4442], ["Sr", 0.2228, 0.0082, 0.0937], ["Al", 0.8192, 0.3262, 0.3355], ["O", 0.281, 0.7919, 0.1157], ["O", 0.8154, 0.0207, 0.8177], ["Al", 0.5612, 0.7988, 0.4798], ["O", 0.3593, 0.6848, 0.9075], ["O", 0.6734, 0.5042, 0.9895], ["O", 0.7682, 0.9912, 0.3488], ["Al", 0.4226, 0.3297, 0.8395], ["Al", 0.6839, 0.9807, 0.8556], ["Sr", 0.4335, 0.7331, 0.2447], ["Al", 0.5737, 0.4856, 0.1043], ["Al", 0.309, 0.2177, 0.6514], ["Al", 0.9763, 0.7127, 0.5393], ["O", 0.4738, 0.8902, 0.5782], ["O", 0.112, 0.8952, 0.2465], ["O", 0.2344, 0.5068, 0.047], ["Sr", 0.0491, 0.6008, 0.0147], ["Al", 0.2225, 0.7381, 0.4436], ["O", 0.498, 0.8313, 0.052], ["O", 0.8005, 0.3964, 0.4669], ["Sr", 0.2211, 0.7733, 0.7829], ["O", 0.469, 0.5151, 0.0077], ["O", 0.617, 0.9946, 0.183], ["O", 0.4485, 0.2359, 0.3257], ["O", 0.2786, 0.8696, 0.396], ["Al", 0.1462, 0.0752, 0.8057], ["Sr", 0.7122, 0.5415, 0.6198], ["O", 0.349, 0.4596, 0.8298], ["O", 0.5817, 0.5944, 0.2021], ["O", 0.2322, 0.0789, 0.2844], ["Sr", 0.1, 0.2148, 0.3918], ["O", 0.906, 0.6088, 0.8797], ["O", 0.8002, 0.4246, 0.2277], ["Sr", 0.6383, 0.2175, 0.6968], ["Sr", 0.4146, 0.0773, 0.8702], ["Sr", 0.6869, 0.713, 0.045], ["O", 0.8552, 0.6942, 0.4607], ["O", 0.7821, 0.3516, 0.6974], ["O", 0.1339, 0.6074, 0.821], ["O", 0.0408, 0.1765, 0.763]]}, "run_times": ["r²SCAN and HSE06 on the channel's crystal in our DFT code (8 atoms): 40 s on 16 vCPUs (AMD EPYC).", "melt and quench of the insulator on the channel with PET-MAD, 10 runs (230 atoms): 912 to 2,206 s each on 16 vCPUs (AMD EPYC).", "r²SCAN relaxation of the stack in our DFT code, 10 runs (230 atoms): 194 to 868 s each on 16 vCPUs (AMD EPYC, Intel Xeon).", "melt, quench and vibrations of the glass with PET-MAD, on its energy's gradient, 6 runs (108 atoms): 2,146 to 4,028 s each on 4 vCPUs (AMD EPYC, Intel Xeon).", "r²SCAN relaxation of the glass in our DFT code, 6 runs (108 atoms): 80 to 471 s each on 16 vCPUs (AMD EPYC, Intel Xeon).", "levels of the glass in our DFT code, once with HSE06 and twice with dielectric-dependent PBE0, 6 runs (108 atoms): 180 to 767 s each on 16 vCPUs (AMD EPYC, Intel Xeon)."]}